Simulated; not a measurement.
{"formula": "Pb5Ge3O11", "space_group": "P-6", "property": "effective masses", "method": {"name": "r²SCAN without spin–orbit coupling or phonons, as the bare bands' conductivity masses, averaged over each edge's carriers at 300 K", "program": "The DFT code and BoltzTraP2 26.3.1"}, "notes": ["A carrier's mass is the harmonic mean over directions.", "The distance to the next band is the least at one k-point, among the states within 0.1 eV of the edge.", "A density-of-states mass gives the effective density of states at 300 K, and can lie under the conductivity mass where a band isn't parabolic.", "Spin–orbit coupling on its heavy atoms can change the masses markedly.", "Values are capped at 50 mₑ. A heavier mass is only rough, and the interpolation's noise can make it far too light.", "The remaining notes are on the crystal's structure and ground state.", "The gap in r²SCAN is typically 20 to 30% too narrow, by our tests.", "With spin–orbit coupling a gap in r²SCAN is usually too narrow, so it needn't be nearer the real one than the gap without."], "caution": "Some of these results are doubtful; see the notes after them.", "structure": {"cell": {"a": 10.246, "c": 10.697}, "sites": [["Pb", "1a", 0, 0, 0], ["Pb", "1c", "1/3", "2/3", 0], ["Pb", "2g", 0, 0, 0.3256], ["Pb", "2h", "1/3", "2/3", 0.3385], ["Pb", "3k", 0.4116, 0.0797, 0.5], ["Pb", "6l", 0.4049, 0.3332, 0.183], ["Ge", "3k", 0.0507, 0.724, 0.5], ["Ge", "6l", 0.0601, 0.3486, 0.1526], ["O", "3j", 0.0236, 0.4015, 0], ["O", "3k", 0.08, 0.2494, 0.5], ["O", "3k", 0.1482, 0.6237, 0.5], ["O", "6l", 0.1795, 0.0248, 0.1656], ["O", "6l", 0.1827, 0.7412, 0.1598], ["O", "6l", 0.3239, 0.2492, 0.3736], ["O", "6l", 0.4327, 0.0088, 0.2635]], "relaxed_in": "r²SCAN", "starting_structure": "a calculated one from the Materials Project"}, "values": {"electron_mass_mₑ": 6.2, "electron_masses_by_direction_mₑ": {"in the ab plane": 4.3, "along c": "over 50"}, "electron_density_of_states_mass_mₑ": 7.4, "effective_density_of_conduction_states_at_300_K_per_cm3": 5.1e+20, "conduction_bottom_at": "M", "distance_to_the_next_conduction_band_eV": 0.2, "hole_mass_mₑ": 14, "hole_masses_by_direction_mₑ": {"in the ab plane": 10, "along c": "over 50"}, "hole_density_of_states_mass_mₑ": 5.7, "effective_density_of_valence_states_at_300_K_per_cm3": 3.5e+20, "valence_top_at": "A", "distance_to_the_next_valence_band_eV": 0.52}, "ground_state": {"method": "r²SCAN", "program": "dft", "energy_above_hull_meV_per_atom": 1, "magnetic_order": "none"}, "notes_on_the_results": {"notes": ["Electrons, whose edge lies at M: 4.26 mₑ in the ab plane and 74 along c, with a harmonic mean of 6.22. Their density-of-states mass, with all bands and valleys, is 7.44 mₑ. At the edge's own wavevector, the next band lies 0.38 eV higher. Among the states within 0.1 eV of the edge, that vertical distance falls to about 0.20 eV.", "Holes, whose edge lies at A: 10.1 mₑ in the ab plane and 61 along c, with a harmonic mean of 14.0. Their density-of-states mass, with all bands and valleys, is 5.75 mₑ. At the edge's own wavevector, the next band lies 0.63 eV lower. Among the states within 0.1 eV of the edge, that vertical distance falls to about 0.52 eV.", "The remaining notes are on the crystal's structure and ground state.", "The ground state's band edges weren't searched for again with spin–orbit coupling, so its gap with that may be too wide."], "on_the_method": {"known_error": "We have no test on bands as narrow as its electrons' and holes', whose masses depend strongly on the functional, and whose real carriers often hop as small polarons."}}, "run_times": {"this_property": ["r²SCAN single point with band energies, 4 runs (57 atoms, 3×3×3 k-mesh): from 17 s (bands at 12 k-points) to 15 min (bands at 320 k-points) on 16 vCPUs, summing to 23 min.", "BoltzTraP2, band interpolation and Boltzmann transport (57 atoms, 4 bands, 53 irreducible k-points): 3 s on 4 vCPUs (AMD EPYC).", "Together these used 6.1 vCPU-hours."]}}